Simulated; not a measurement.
{"formula": "Cs2Tl3F5", "space_group": "C2/m", "property": "spin–orbit splittings at the band edges", "method": {"name": "r²SCAN with spin–orbit coupling", "program": "dft", "known_error": "In our tests on 11 semiconductors with no atom heavier than tellurium, r²SCAN's split-off energies were typically 5% under the measured ones (in Carrier and Wei, arXiv:cond-mat/0403409), while its gaps are usually too narrow, and its spin splittings have had only one test against measurement (Sakano et al., arXiv:1205.3005)."}, "notes": ["The bands, and so the gap, were made self-consistent with spin–orbit coupling, with no atom moved.", "The crystal has an inversion, which with time reversal keeps every level twofold, so no band's spins are split.", "Coordinates of k are in the reciprocal axes of the conventional cell.", "The remaining notes are on the crystal's structure and ground state.", "Without spin–orbit coupling, the gap in r²SCAN of a halide of Tl or Pb is typically about 10% too narrow.", "With spin–orbit coupling a gap in r²SCAN is usually too narrow, so it needn't be nearer the real one than the gap without."], "structure": {"cell": {"a": 14.29, "b": 4.01, "c": 10.268, "beta": 125.52}, "sites": [["Cs", "4i", 0.1738, 0, 0.7692], ["Tl", "2a", 0, 0, 0], ["Tl", "4i", 0.3877, 0, 0.6279], ["F", "2d", 0, 0.5, 0.5], ["F", "4i", 0.2005, 0, 0.302], ["F", "4i", 0.408, 0, 0.0897]], "relaxed_in": "r²SCAN", "starting_structure": "a calculated one from the Alexandria database"}, "values": {"r²SCAN_gap_without_the_coupling_eV": 2.89, "r²SCAN_gap_with_the_coupling_eV": 2.73, "valence_top_at": "zone-boundary point k = (0.5, 0.5, 0)", "conduction_bottom_at": "zone-boundary point k = (0.5, 0.5, 0)", "valence_spin_splitting_meV": 0, "valence_spin_splitting_coefficient_α_eV_Å": 0, "conduction_spin_splitting_meV": 0, "conduction_spin_splitting_coefficient_α_eV_Å": 0}, "ground_state": {"method": "r²SCAN", "program": "dft", "energy_above_hull_meV_per_atom": 45, "magnetic_order": "none"}, "notes_on_the_results": {"notes": ["Without the coupling, neither edge is a threefold level that lies clear of the other bands, so no split-off energy is given."]}, "run_times": {"this_property": ["r²SCAN+SOC single point with band energies (10 atoms, 48 k-points, with a search for the band edges over many further k-points): 27 s on 16 vCPUs (Intel Xeon)."]}}